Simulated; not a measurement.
{"material": "amorphous InGaZnO₄", "defect": "Se in place of In", "method": "These results are calculated by density functional theory, in the hybrid HSE06 unless a key names another functional. The film is modelled by 6 periodic cells, with no surface, which were chosen from 8 for a low energy and a wide gap. First the learned potential PET-MAD-S 1.6 quenched them from the melt at about 60 K/ps, with springs to keep hot anions from pairing. r²SCAN then aged each by keeping whichever of over 100 local disturbances lowered it, and r²SCAN+rVV10 relaxed it to zero stress. Plain r²SCAN then relaxed its atoms once more. Each site is a random In atom of a cell. The film only relaxes about the defect, and isn't melted or annealed with it, so an impurity that was there during growth may be bonded otherwise. Our plane-wave PAW DFT code relaxed each charge at fixed volume and spin, first in r²SCAN (500 eV) from distorted starts and from the neighbouring charges' structures, and then in HSE06 (450 eV) from the best of those, at the k-point (¼, ¼, ¼), with Γ too for the band edges. Spin–orbit coupling and zero-point motion are left out. Charged cells have Kumagai and Oba's correction, and vertical levels that of Gake et al., both in our own code, with the film's dielectric constants from perturbation theory in r²SCAN, at Γ in one to three of its cells.", "known_error": "In our tests, mostly on vacancies, H and main-group guests in oxides and nitrides, a site's thermodynamic level in HSE06 moved by 0.05 eV in VASP at the same structures (root mean square), by 0.2 in a cell four times as large, and by 0.2 with 60% more starts, which moved a mean of six sites by 0.1. Most hardly moved, and a few by 1 eV or more. Those starts moved HSE06's vertical levels by 0.4 eV, and formation energies in both HSE06 and r²SCAN by 0.2, apart from two sites in Si₃N₄. Where we compared them, HSE06's gaps of such cells lay from about 1.5 eV under measured ones (SiO₂ and AlN) to about 1 over (Nb₂O₅), so whether a level near an edge is in a real film's gap isn't settled.", "check_against_measurements": "In HSE06, eleven vertical levels in amorphous oxides were 0.9 eV from measured absorption, photoemission and detrapping energies (root mean square), which misses our bar of 0.6, though an absorption also has the attraction that these leave out. The error in a change was 1.2 eV, against 2.1 for predicting none. HSE06's thermodynamic levels in two silicate glasses failed against redox potentials in melts: under 80% of pairs were in order, and changes were worse than predicting none. A melt compensates each charge and these cells don't, and the errors follow the defect's charge, by about 1 eV for each unit.", "definitions": "A level is the Fermi level at which two relaxed charges are equal in energy, whatever barrier lies between them. A vertical level keeps the atoms of its first charge, and has no attraction between electron and hole. Each method's edges are its own highest filled and lowest empty levels of the same cell with nothing added. They can be tail states, and they and the film's own traps can lie on the miscoordinated atoms that a fast quench leaves. U is the level at which a charge gains an electron less that at which it loses one. It is given only at sites where every carrier is on or beside the defect, and the spin on the Se changes in both steps with no bond between anions made or broken, so its mean needn't be the difference of the mean levels. A carrier counts as spread if under about half of it lies in a sphere of 15 atoms' volume. So small a cell can't hold a shallow, hydrogen-like state. A state with no unpaired electron is spin-restricted. Each method has its own state of each charge, which is the lowest that it found, except that one with a spread carrier has to be 0.7 eV lower to count, and one with a carrier trapped elsewhere 0.5 eV. Charges that weren't tried can be lower, as the film itself can trap further carriers. A bond is any contact within 0.45 Å of the covalent radii's sum that no third atom bridges at over 80°. Formation energies have the Fermi level at the method's own valence edge, and exchange atoms with trigonal Se and tetragonal In. They leave out what the glass itself gained, where undoing the defect shows a gain. If the Se held all the change, its formal valence would be the charge plus 3. An atom's spin or share is that in its Voronoi cell.", "charges_tried": ["+3", "+2", "+1", "0"], "site": "4 of 6", "place_angstrom": [11.16, 9.44, 10.3], "bonds_of_the_In_that_was_there_in_r2scan": "O at 2.12, O at 2.12, O at 2.25, O at 2.27, O at 2.29, O at 2.39 Å", "the_host_cells_atoms_by_number_of_bonds_in_r2scan": {"Ga": {"4": 9, "5": 5, "6": 1}, "In": {"5": 5, "6": 10}, "O": {"3": 24, "4": 36}, "Zn": {"4": 11, "5": 4}}, "structure_before_relaxing_made_from_the_r2scan_host": {"lattice_angstrom": [[10.903, -0.011, -0.027], [-0.012, 10.698, -0.102], [-0.027, -0.1, 10.955]], "positions_angstrom": {"Ga1": [5.69, 5.49, 4.15], "Ga2": [9.83, 1.01, 4.79], "Ga3": [9.52, 4.23, 11.1], "Ga4": [4.11, -0.54, 3.29], "Ga5": [3.78, 9.61, 0.17], "Ga6": [2.34, 6.7, 9.95], "Ga7": [9.78, 8.36, 5.24], "Ga8": [8.16, 7.44, -0.08], "Ga9": [10.02, 4.22, 5.88], "Ga10": [1.46, 1.82, 6.13], "Ga11": [1.55, 4.39, 7.52], "Ga12": [-0.01, 6.71, 0.47], "Ga13": [7.14, 2.9, 5.71], "Ga14": [5.01, 8.21, 5.47], "Ga15": [5.27, 1.11, 8.09], "In16": [8.59, 1.51, 8.51], "In17": [2.72, 9.09, 8.07], "In18": [6.26, 4.55, 12.26], "In19": [7.21, 10.22, 10.59], "In20": [3.75, 6.66, 1.92], "In21": [1.58, 0.93, 1.96], "In22": [7.14, 10.53, 5.3], "In23": [9.68, 1.56, 0.81], "In24": [7.26, 4.57, 8.95], "In25": [0.88, 8.36, 2.6], "In26": [9.12, 5.59, 3.28], "In27": [4.13, 5.8, 7.1], "In28": [4.2, 4.17, -1.23], "In29": [3.87, 2.98, 3.33], "O30": [9.85, 7.59, 10.16], "O31": [3.21, 2.49, 10.66], "O32": [10.76, 5.06, 7.33], "O33": [8.02, 0.63, 1.49], "O34": [9.54, 3.87, 1.92], "O35": [7.96, 1.67, 4.49], "O36": [6.08, 3.6, 10.45], "O37": [9.01, 0.54, 6.68], "O38": [3.69, 0.23, 8.37], "O39": [5.23, 7.38, 3.78], "O40": [9.3, 10.7, 9.89], "O41": [10.69, 9.85, 1.39], "O42": [1.63, 2.57, 7.81], "O43": [3.7, 7.79, 6.78], "O44": [4.45, 4.93, 2.85], "O45": [3.91, 9.66, 4.97], "O46": [2.21, 10.51, 0.02], "O47": [7.72, 8.63, 1.25], "O48": [5.56, 3.63, 4.93], "O49": [2.52, 4.99, 6.0], "O50": [9.61, 8.48, 7.1], "O51": [2.04, 9.99, 3.12], "O52": [8.32, 4.37, 5.25], "O53": [5.74, 2.71, 2.07], "O54": [2.07, 6.73, 3.03], "O55": [0.3, 5.04, -0.19], "O56": [-0.04, 4.95, 4.36], "O57": [3.71, 8.11, 9.82], "O58": [3.05, 5.4, 11.16], "O59": [10.59, 1.43, 3.07], "O60": [8.25, 6.23, 7.98], "O61": [0.65, 8.06, 4.85], "O62": [8.11, 5.48, 10.88], "O63": [6.79, 0.59, 8.94], "O64": [1.24, 7.59, 8.7], "O65": [5.65, 6.68, 0.85], "O66": [0.68, 2.01, 0.3], "O67": [3.73, 1.06, 2.41], "O68": [1.96, 3.17, 2.44], "O69": [5.79, 6.15, 5.9], "O70": [6.55, 8.85, 6.33], "O71": [7.79, 3.18, 7.49], "O72": [5.41, 5.67, 8.77], "O73": [10.7, 2.55, 5.58], "O74": [2.7, 5.26, 8.66], "O75": [1.02, 10.36, 8.58], "O76": [4.71, 2.93, 8.02], "O77": [8.9, 2.84, 10.13], "O78": [7.13, 5.43, 2.98], "O79": [0.73, 0.15, 5.84], "O80": [7.06, 8.27, 9.62], "O81": [9.15, 9.87, 4.26], "O82": [2.93, 2.13, 5.09], "O83": [6.08, 10.27, 3.39], "O84": [8.66, 7.05, 4.75], "O85": [10.09, 7.01, 2.05], "O86": [5.94, 1.32, 6.31], "O87": [4.17, 8.82, 1.79], "O88": [1.47, 7.77, 0.44], "O89": [5.23, 10.69, 0.02], "Zn90": [7.69, 8.19, 7.76], "Zn91": [10.29, 6.86, 8.16], "Zn92": [1.55, 6.1, 4.72], "Zn93": [0.2, 3.35, 3.21], "Zn94": [1.78, 3.77, 0.58], "Zn95": [10.51, 10.23, 7.29], "Zn96": [5.43, 7.18, 9.97], "Zn97": [4.33, 2.7, 6.2], "Zn98": [8.96, 9.74, 2.29], "Zn99": [1.98, 9.57, 5.04], "Zn100": [7.74, 6.07, 6.13], "Zn101": [6.83, 1.35, 2.84], "Zn102": [2.18, 1.23, 9.48], "Zn103": [4.72, 1.74, 0.7], "Zn104": [6.16, 8.3, 2.34], "Se105": [11.16, 9.44, 10.3]}}, "gap_in_hse06_ev": 2.78, "gap_in_r2scan_ev": 1.63, "levels": [{"charges": "+3/+2", "above_valence_edge_in_hse06_ev": 1.95, "below_conduction_edge_in_hse06_ev": 0.84, "above_valence_edge_in_r2scan_ev": 0.84, "notes_on_hse06": ["Here the spin changes on the atoms beside the Se, and hardly on the Se itself."]}, {"charges": "+2/+1", "above_valence_edge_in_hse06_ev": 0.82, "below_conduction_edge_in_hse06_ev": 1.97, "above_valence_edge_in_r2scan_ev": -0.09, "notes_on_hse06": ["Here the spin changes on the atoms beside the Se, and hardly on the Se itself."]}, {"charges": "+1/0", "above_valence_edge_in_hse06_ev": 3.21, "below_conduction_edge_in_hse06_ev": -0.42, "above_valence_edge_in_r2scan_ev": 2.32, "notes_on_hse06": ["Here it lies above the conduction edge, so charge 0 is at best metastable."]}, {"charges": "+3/+1", "above_valence_edge_in_hse06_ev": 1.38, "below_conduction_edge_in_hse06_ev": 1.4, "above_valence_edge_in_r2scan_ev": 0.37}], "vertical_levels": [{"from_charge": "+2", "to_charge": "+1", "above_valence_edge_in_hse06_ev": 1.82, "below_conduction_edge_in_hse06_ev": 0.96}, {"from_charge": "+1", "to_charge": "+2", "above_valence_edge_in_hse06_ev": -0.28, "below_conduction_edge_in_hse06_ev": 3.06, "notes_on_hse06": ["Here it lies within the valence band."]}, {"from_charge": "0", "to_charge": "+1", "above_valence_edge_in_hse06_ev": 0.67, "below_conduction_edge_in_hse06_ev": 2.11}], "gained_by_the_glass_itself_in_hse06_ev": 0.32, "gained_by_the_glass_itself_in_r2scan_ev": 0.19, "states_in_hse06": [{"charge": "+3", "unpaired_electrons": 0, "lowest_of_the_charges_tried_at_fermi_levels": "below 1.38 eV", "formation_energy_in_r2scan_ev": 1.23, "correction_included_in_hse06_ev": 0.91, "bonds_of_the_added_Se": "O at 1.62, O at 1.64, O at 1.65, O at 1.69 Å", "other_minima": [{"uncorrected_energy_over_this_in_hse06_ev": 0.29, "unpaired_electrons": 0}], "unpaired_electrons_tried_in_either_method": [0, 2], "starts": {"HSE06": 2, "r²SCAN": 18}, "largest_force_ev_per_angstrom": 0.026, "relaxed_positions_of_atoms_that_moved_over_0.15_angstrom": {"Ga2": [9.7, 1.03, 5.06], "Ga3": [9.49, 4.11, 10.97], "Ga4": [4.28, -0.8, 3.4], "Ga5": [3.66, 9.8, 0.3], "Ga6": [2.34, 6.97, 9.96], "Ga8": [8.2, 7.43, -0.24], "Ga10": [1.39, 1.66, 6.67], "Ga11": [1.53, 4.43, 7.68], "Ga13": [6.93, 2.87, 5.57], "Ga15": [5.13, 1.31, 7.88], "In16": [8.26, 1.69, 8.33], "In17": [2.74, 9.21, 7.98], "In18": [6.48, 4.65, 12.18], "In21": [1.73, 0.97, 2.18], "In23": [8.85, 2.12, 2.48], "In25": [1.15, 8.1, 2.64], "In28": [4.18, 4.36, -1.27], "In29": [4.24, 2.88, 2.97], "O30": [9.85, 7.34, 10.02], "O31": [3.37, 2.72, 10.81], "O33": [8.09, 0.5, 1.53], "O34": [8.98, 3.99, 1.79], "O37": [8.92, 0.43, 6.78], "O38": [3.6, 0.36, 8.4], "O40": [9.0, 10.83, 9.74], "O41": [10.52, 9.82, 0.73], "O42": [1.6, 2.66, 8.18], "O43": [3.85, 7.84, 6.9], "O44": [4.66, 4.86, 2.56], "O45": [3.78, 9.51, 4.97], "O46": [2.29, 10.98, 0.19], "O47": [7.84, 8.57, 1.17], "O48": [5.37, 3.57, 4.75], "O49": [2.6, 4.89, 6.12], "O51": [1.3, 10.03, 3.22], "O52": [8.34, 4.28, 5.1], "O53": [6.07, 2.58, 1.9], "O54": [2.22, 6.44, 3.13], "O55": [0.29, 4.95, 0.15], "O56": [0.03, 4.75, 4.45], "O57": [3.71, 8.39, 9.9], "O58": [3.13, 5.58, 11.12], "O59": [10.61, 1.64, 3.48], "O60": [8.21, 6.23, 7.83], "O61": [0.72, 7.93, 4.92], "O63": [6.47, 0.94, 9.17], "O64": [1.34, 7.8, 8.58], "O66": [-0.16, 1.74, 0.5], "O67": [3.83, 0.89, 2.83], "O68": [2.12, 3.04, 2.41], "O71": [7.44, 3.27, 7.3], "O73": [10.59, 2.36, 6.1], "O74": [2.65, 5.44, 8.7], "O75": [0.5, 10.77, 9.24], "O76": [4.48, 3.08, 7.83], "O77": [8.89, 3.24, 9.53], "O78": [7.16, 5.73, 2.96], "O79": [1.22, -0.19, 6.76], "O82": [2.37, 2.2, 5.22], "O83": [6.16, 9.92, 3.4], "O87": [3.67, 8.86, 1.89], "O89": [5.29, 10.76, 0.4], "Zn92": [1.54, 6.05, 4.87], "Zn93": [1.03, 3.13, 4.04], "Zn94": [2.01, 4.17, 0.82], "Zn95": [10.41, 10.08, 7.58], "Zn96": [5.38, 7.34, 9.97], "Zn97": [3.84, 3.17, 6.0], "Zn100": [7.71, 5.99, 6.0], "Zn101": [6.24, 0.7, 2.28], "Zn102": [2.44, 1.44, 9.65], "Zn103": [5.3, 2.03, 0.04], "Zn104": [6.58, 7.76, 2.43], "Se105": [10.47, 10.89, 10.57]}}, {"charge": "+2", "unpaired_electrons": 1, "carriers": "on or beside the defect", "formation_energy_in_r2scan_ev": 2.06, "correction_included_in_hse06_ev": 0.46, "bonds_of_the_added_Se": "O at 1.70, O at 1.70, O at 1.75 Å", "atoms_with_most_spin": [{"atom": "O41", "spin": 0.77, "from_the_added_atom_angstrom": 2.4, "bonds": "Zn at 1.97, In at 2.20 Å"}], "other_minima": [{"uncorrected_energy_over_this_in_hse06_ev": 0.07, "unpaired_electrons": 1}, {"uncorrected_energy_over_this_in_hse06_ev": 0.17, "unpaired_electrons": 1}], "unpaired_electrons_tried_in_either_method": [1], "starts": {"HSE06": 3, "r²SCAN": 34}, "largest_force_ev_per_angstrom": 0.018, "relaxed_positions_of_atoms_that_moved_over_0.15_angstrom": {"Ga2": [9.69, 1.05, 5.08], "Ga3": [9.48, 4.12, 10.98], "Ga4": [4.05, -0.72, 3.38], "Ga5": [3.73, 9.83, 0.24], "Ga6": [2.32, 7.01, 9.94], "Ga10": [1.45, 1.69, 6.57], "Ga13": [6.99, 2.87, 5.53], "Ga15": [5.2, 1.32, 7.85], "In16": [8.38, 1.67, 8.34], "In17": [2.79, 9.24, 7.98], "In18": [6.39, 4.63, 12.18], "In21": [1.65, 0.93, 2.13], "In22": [7.09, 10.48, 5.15], "In23": [9.15, 1.94, 2.29], "In25": [0.95, 8.21, 2.65], "In28": [4.14, 4.37, -1.32], "In29": [4.15, 2.93, 3.04], "O30": [9.83, 7.39, 10.08], "O31": [3.24, 2.72, 10.71], "O34": [9.15, 3.88, 1.8], "O38": [3.65, 0.39, 8.38], "O40": [9.09, 10.76, 9.71], "O41": [10.69, 9.88, 1.8], "O42": [1.68, 2.73, 8.05], "O44": [4.52, 4.9, 2.63], "O46": [2.25, 10.88, 0.15], "O48": [5.4, 3.6, 4.75], "O53": [5.92, 2.66, 1.87], "O54": [2.15, 6.62, 3.13], "O55": [0.29, 4.94, 0.04], "O56": [0.05, 4.76, 4.45], "O57": [3.73, 8.38, 9.85], "O58": [3.08, 5.58, 11.09], "O59": [10.76, 1.51, 3.52], "O63": [6.58, 0.86, 9.02], "O64": [1.32, 7.89, 8.6], "O66": [-0.15, 1.56, 0.57], "O67": [3.88, 0.95, 2.66], "O68": [2.06, 3.03, 2.36], "O71": [7.48, 3.23, 7.29], "O73": [10.65, 2.41, 6.04], "O74": [2.65, 5.52, 8.65], "O75": [0.52, 11.08, 9.09], "O76": [4.54, 3.09, 7.82], "O77": [8.89, 3.24, 9.55], "O79": [1.28, -0.15, 6.7], "O82": [2.47, 2.25, 5.14], "O83": [6.09, 9.98, 3.35], "O86": [5.96, 1.27, 6.15], "O89": [5.3, 10.84, 0.26], "Zn93": [1.04, 3.15, 4.02], "Zn94": [1.97, 4.11, 0.74], "Zn95": [10.48, 10.12, 7.56], "Zn97": [3.9, 3.2, 6.01], "Zn98": [8.84, 9.57, 2.38], "Zn101": [6.17, 0.79, 2.26], "Zn102": [2.37, 1.43, 9.55], "Zn103": [5.14, 2.08, 0.1], "Zn104": [6.19, 8.13, 2.27], "Se105": [10.64, 10.69, 10.52]}}, {"charge": "+1", "unpaired_electrons": 0, "carriers": "on or beside the defect", "lowest_of_the_charges_tried_at_fermi_levels": "above 1.38 eV", "formation_energy_in_r2scan_ev": 1.97, "correction_included_in_hse06_ev": 0.12, "bonds_of_the_added_Se": "O at 1.71, O at 1.75, O at 1.76 Å", "other_minima": [{"uncorrected_energy_over_this_in_hse06_ev": 0.1, "unpaired_electrons": 0}], "unpaired_electrons_tried_in_either_method": [0, 2], "starts": {"HSE06": 3, "r²SCAN": 44}, "largest_force_ev_per_angstrom": 0.013, "relaxed_positions_of_atoms_that_moved_over_0.15_angstrom": {"Ga1": [5.64, 5.43, 4.02], "Ga2": [9.76, 0.99, 5.09], "Ga3": [9.95, 3.36, 11.02], "Ga4": [3.96, -0.75, 3.45], "Ga5": [3.68, 9.84, 0.31], "Ga6": [2.37, 6.95, 9.93], "Ga10": [1.27, 1.8, 6.54], "Ga11": [1.58, 4.54, 7.59], "Ga12": [0.0, 6.44, 0.41], "Ga13": [6.92, 2.89, 5.63], "Ga15": [5.12, 1.35, 7.86], "In16": [8.27, 1.7, 8.32], "In17": [2.98, 9.12, 8.04], "In18": [6.44, 4.72, 12.12], "In21": [1.21, 0.81, 2.12], "In23": [8.4, 2.23, 2.58], "In24": [7.46, 4.7, 8.98], "In27": [4.29, 5.8, 7.16], "In28": [4.23, 4.34, -1.32], "In29": [4.2, 2.86, 2.97], "O30": [9.93, 7.26, 10.06], "O31": [3.42, 2.63, 10.68], "O32": [10.84, 5.23, 7.23], "O34": [9.25, 3.83, 1.73], "O37": [8.8, 0.46, 6.76], "O38": [3.55, 0.37, 8.25], "O39": [5.09, 7.26, 3.75], "O40": [9.07, 10.77, 9.61], "O41": [10.75, 9.85, 1.73], "O42": [1.65, 2.76, 8.05], "O43": [4.0, 7.77, 6.93], "O44": [4.52, 4.83, 2.58], "O45": [3.8, 9.52, 5.12], "O46": [2.21, 10.9, 0.14], "O48": [5.35, 3.56, 4.75], "O52": [8.33, 4.27, 5.14], "O53": [6.21, 2.63, 1.94], "O55": [0.45, 4.67, 0.02], "O56": [0.04, 4.79, 4.41], "O57": [3.77, 8.36, 9.93], "O58": [3.19, 5.49, 11.1], "O59": [10.5, 1.65, 3.45], "O60": [8.28, 6.24, 7.81], "O62": [7.94, 5.56, 10.87], "O63": [6.46, 0.95, 9.12], "O64": [1.41, 7.89, 8.56], "O65": [5.63, 6.82, 0.91], "O66": [-0.11, 1.65, 0.31], "O67": [4.17, 0.9, 2.74], "O68": [2.07, 2.84, 2.31], "O69": [5.81, 5.99, 5.8], "O71": [7.36, 3.3, 7.38], "O72": [5.5, 5.77, 8.84], "O73": [10.47, 2.48, 6.11], "O74": [2.7, 5.49, 8.66], "O75": [0.53, 11.1, 8.86], "O76": [4.46, 3.11, 7.77], "O77": [8.97, 3.2, 9.54], "O79": [0.68, 0.1, 6.16], "O82": [2.33, 2.31, 5.12], "O83": [6.08, 9.83, 3.46], "O84": [8.76, 6.96, 4.68], "O85": [10.16, 6.86, 1.99], "O87": [3.99, 8.85, 1.82], "O88": [1.5, 7.51, 0.51], "O89": [5.3, 10.77, 0.26], "Zn93": [0.94, 3.14, 3.88], "Zn94": [2.16, 3.99, 0.74], "Zn95": [10.34, 10.17, 7.46], "Zn97": [3.8, 3.19, 5.95], "Zn99": [1.83, 9.57, 5.12], "Zn100": [7.74, 5.99, 5.99], "Zn101": [6.07, 0.58, 2.25], "Zn102": [2.39, 1.42, 9.54], "Zn103": [5.38, 2.02, 0.03], "Zn104": [6.25, 8.13, 2.34], "Se105": [10.68, 10.69, 10.32]}}, {"charge": "0", "unpaired_electrons": 1, "carriers": "on or beside the defect", "formation_energy_in_r2scan_ev": 4.3, "bonds_of_the_added_Se": "O at 1.75, O at 1.77 Å", "atoms_with_most_spin": [{"atom": "Se105", "spin": 0.62}, {"atom": "O75", "spin": 0.1, "from_the_added_atom_angstrom": 1.8, "bonds": "Se at 1.75, Zn at 1.96, Zn at 2.20 Å"}], "unpaired_electrons_tried_in_either_method": [1], "starts": {"HSE06": 2, "r²SCAN": 39}, "largest_force_ev_per_angstrom": 0.02, "relaxed_positions_of_atoms_that_moved_over_0.15_angstrom": {"Ga1": [5.56, 5.46, 4.08], "Ga2": [9.81, 0.96, 5.15], "Ga3": [9.9, 3.43, 11.09], "Ga4": [3.99, -0.75, 3.38], "Ga5": [3.74, 9.83, 0.29], "Ga6": [2.35, 6.91, 9.97], "Ga10": [1.31, 1.81, 6.52], "Ga12": [-0.06, 6.52, 0.44], "Ga13": [7.02, 2.85, 5.55], "Ga15": [5.22, 1.28, 7.84], "In16": [8.38, 1.69, 8.33], "In17": [2.87, 9.13, 8.1], "In18": [6.64, 4.59, 12.14], "In21": [1.19, 0.86, 1.97], "In22": [7.14, 10.46, 5.16], "In23": [9.03, 2.01, 2.43], "In24": [7.43, 4.65, 8.93], "In28": [4.24, 4.33, -1.31], "In29": [4.15, 2.88, 3.04], "O30": [9.88, 7.31, 10.05], "O31": [3.32, 2.66, 10.66], "O32": [10.84, 5.21, 7.24], "O34": [8.89, 3.93, 1.72], "O37": [8.85, 0.44, 6.75], "O38": [3.62, 0.34, 8.26], "O39": [5.04, 7.33, 3.8], "O40": [9.2, 10.55, 9.57], "O41": [10.66, 9.86, 1.69], "O42": [1.64, 2.72, 8.06], "O43": [3.88, 7.85, 6.88], "O44": [4.24, 4.9, 2.9], "O46": [2.25, 10.86, 0.09], "O48": [5.44, 3.54, 4.77], "O52": [8.36, 4.3, 5.09], "O53": [5.95, 2.76, 1.87], "O55": [0.39, 4.77, 0.08], "O56": [0.06, 4.77, 4.39], "O57": [3.75, 8.32, 9.92], "O59": [10.72, 1.59, 3.61], "O60": [8.25, 6.23, 7.82], "O62": [7.94, 5.56, 10.79], "O63": [6.61, 0.84, 9.02], "O64": [1.38, 7.79, 8.58], "O66": [-0.32, 1.98, 0.87], "O67": [4.23, 0.92, 2.73], "O68": [2.1, 2.86, 2.32], "O69": [5.78, 6.01, 5.84], "O71": [7.48, 3.27, 7.31], "O73": [10.49, 2.5, 6.17], "O74": [2.7, 5.44, 8.68], "O75": [0.72, 10.79, 8.81], "O76": [4.51, 3.03, 7.82], "O77": [9.0, 3.2, 9.55], "O78": [7.05, 5.59, 3.0], "O79": [0.68, 0.12, 6.12], "O82": [2.42, 2.34, 5.17], "O83": [6.14, 9.84, 3.41], "O86": [5.99, 1.25, 6.16], "O88": [1.45, 7.58, 0.51], "O89": [5.31, 10.82, 0.19], "Zn93": [1.07, 3.17, 3.93], "Zn94": [2.09, 4.01, 0.75], "Zn95": [10.35, 10.13, 7.44], "Zn97": [3.92, 3.19, 6.0], "Zn99": [1.85, 9.64, 5.03], "Zn100": [7.7, 5.98, 6.0], "Zn101": [6.15, 0.73, 2.31], "Zn102": [2.41, 1.39, 9.5], "Zn103": [5.23, 2.07, 0.13], "Zn104": [6.25, 8.04, 2.35], "Se105": [10.81, 10.22, 10.23]}}]}